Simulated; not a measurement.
{"formula": "Rb2MnI6", "space_group": "Fm-3m", "property": "orbital make-up of the electronic states", "method": {"name": "r²SCAN+U+rVV10 (U = 1.7 eV on Mn), with Löwdin's projections of the states", "program": "our DFT code", "known_error": "In our tests on eleven compounds of Cr to Ni, VASP's U, which acts on other orbitals than our DFT code's, gave the d states 1 to 9 points more of the valence edge, in one made the lowest empty state another band's, and moved the d states' centre up by up to 0.4 eV and the anion's p down by up to 0.6 in the five where those were compared, while another choice of orbitals often changes a share by 10 to 60% of itself."}, "notes": ["Our DFT code projects the states on free atoms' orbitals, made orthogonal by Löwdin's method, and our own script averages over energy, so counts and shares are approximate.", "A shell's centre is the mean energy of the middle 80% of its filled states, over all its element's atoms, and its marks are the means around their 10% and 90% points. Its count includes its share of the bonds, so a formally empty shell has one too.", "Energies are from the Fermi level, and states are counted down to −12 eV, or −17 for Rb 4p and I 5p. A shell may have gaps between its marks, so its centre is a mean and needn't be a level. Weight in a distant band can pull a mark far out, and the centre too.", "The U lowers the filled states of the shell that it acts on and raises the empty ones, so these figures depend on its size.", "Densities of states are of both spins, and are converged to about 5%, except beside narrow peaks and in dips. Those at the Fermi level are averaged over about 0.1 eV, so beside a steep edge they take in its tail.", "The empty d shell of Rb isn't projected on, though those of Ca, Sr and Ba are. So the other atoms' figures take in part of that weight, and can read up to about a fifth higher than they would beside one of those three.", "The rest of the states lies in shells that aren't named, such as most elements' outer s, or in no orbital, as between the atoms. Most metals' empty p shells aren't projected on, so their neighbours' counts and shares take in part of that weight.", "These states are calculated without spin–orbit coupling, which would split I 5p and Rb 4p.", "The remaining notes are on the crystal's structure and ground state.", "r²SCAN+U+rVV10 can choose the wrong magnetic order, or give one to a crystal that really has none."], "caution": "The crystal's structure or ground state is in some doubt; see the notes after the results.", "values": {"filled_shells": {"Rb 4p": {"electrons_per_atom": 6.0, "centre_eV": -10.28, "lower_mark_eV": -10.3, "upper_mark_eV": -10.2}, "Mn 3d": {"electrons_per_atom": 5.3, "centre_eV": -4.18, "lower_mark_eV": -4.5, "upper_mark_eV": -1.9}, "I 5p": {"electrons_per_atom": 5.4, "centre_eV": -1.63, "lower_mark_eV": -3.3, "upper_mark_eV": -0.4}}, "states_at_the_fermi_level_per_eV_per_atom": 0.54, "mean_states_per_eV_per_atom_in_ranges_from_the_fermi_level": {"−1.5 to 0 eV": 1.19, "−0.3 to 0 eV": 0.87, "0 to 0.3 eV": 0.27, "0 to 1.5 eV": 0.15}, "shares_at_the_fermi_level_percent": {"I 5p": 96, "Mn 3d": 3, "the rest": 1}, "states_at_the_fermi_level_per_eV_per_atom_of_its_element": {"Mn 3d": 0.16, "I 5p": 0.78}}, "structure": {"cell": {"a": 11.181}, "sites": [["Rb", "8c", 0.25, 0.25, 0.25], ["Mn", "4a", 0, 0, 0], ["I", "24e", 0.2468, 0, 0]], "relaxed_in": "r²SCAN+U+rVV10 (U = 1.7 eV on Mn)", "starting_structure": "a calculated one from the Alexandria database"}, "ground_state": {"method": "r²SCAN+U+rVV10", "program": "our DFT code", "energy_above_hull_meV_per_atom": 81, "magnetic_order": "ferromagnetic", "kind_of_order_is_decided_in_this_method": false}, "notes_on_the_results": {"notes": ["Within 1.5 eV of the Fermi level the density of states, per eV and atom and averaged over about 0.1 eV, is highest (1.60) at −0.50 eV. It stays above half of that from −1.73 to −0.12 eV, which reaches beyond those 1.5 eV. Within 1.5 eV of the Fermi level it is lowest (0.000) at the upper end of that range.", "The remaining notes are on the crystal's structure and ground state.", "The magnetic order is undecided, since the orders that were compared may have ended in different structures or states.", "The electrons with a U may settle in several states, and this is the lowest that a search found in this cell.", "The crystal comes out as a metal with its U, which suits insulators: a U favours moments, and an order of charges or orbitals that would open a gap can be missed."]}, "run_times": {"this_property": ["Our DFT code, r²SCAN+U+rVV10 single point with density of states (9 atoms, 6×6×6 k-mesh, 10×10×10 k-mesh for the density of states, spin-polarised): 61 s on 16 vCPUs (Intel Xeon)."]}}